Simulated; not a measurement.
{"formula": "TaV4W5", "space_group": "P4/mmm", "property": "plasma frequency and Fermi velocity", "method": {"name": "r²SCAN", "program": "The DFT code and BoltzTraP2 26.3.1", "known_error": "In our tests on 28 metals, its plasma frequencies missed the measured ones by 13% in the median and were mostly too high, most of all in the magnets Fe and FeSn, at 1.7 and 2.6 times the measured."}, "notes": ["BoltzTraP2 interpolated the bands from 2240 irreducible k-points. The sums over the Fermi surface are at 300 K, without spin–orbit coupling. The plasma frequency is Drude's, unscreened. All electrons are taken to have one mean free path λ, which isn't calculated. Correlations that make electrons heavier are left out."], "structure": {"cell": {"a": 3.101, "c": 15.51}, "sites": [["Ta", "1a", 0, 0, 0], ["V", "2g", 0, 0, 0.2053], ["V", "2g", 0, 0, 0.4021], ["W", "1d", 0.5, 0.5, 0.5], ["W", "2h", 0.5, 0.5, 0.1087], ["W", "2h", 0.5, 0.5, 0.3045]], "relaxed_in": "r²SCAN", "starting_structure": "a calculated one from the Alexandria database"}, "values": {"plasma_frequency_eV": 6.88, "rms_fermi_velocity_1e5_m_per_s": 5.63, "resistivity_times_mean_free_path_1e-16_ohm_m2": 6.79, "lowest_plasma_frequency_eV": 5.98, "highest_plasma_frequency_eV": 7.28, "resistivity_times_mean_free_path_along_best_axis_1e-16_ohm_m2": 5.96, "resistivity_times_mean_free_path_along_worst_axis_1e-16_ohm_m2": 9.42}, "ground_state": {"method": "r²SCAN", "program": "dft", "energy_above_hull_meV_per_atom": 54, "magnetic_order": "none"}, "notes_on_the_results": {"notes": ["The plasma frequency is 7.28 eV in the ab plane and 5.98 along c, with a root mean square of 6.88. On their own k-mesh, these sums have 0.85 states per eV and atom at the Fermi level.", "The resistivity times λ is 5.96 × 10⁻¹⁶ Ω m² in the ab plane and 9.42 along c, with a harmonic mean of 6.79."]}, "run_times": {"this_property": ["r²SCAN single point with band energies (10 atoms, 324 k-points, bands at 63 k-points): 17 s on 4 vCPUs (AMD EPYC).", "r²SCAN single point with band energies, 9 runs (10 atoms, 324 k-points): from 11 s (bands at 144 k-points) to 23 s (bands at 1,120 k-points) on 16 vCPUs (AMD EPYC), summing to 2.5 min.", "BoltzTraP2, band interpolation and Boltzmann transport, 5 runs (10 atoms, 15 bands): from 10 s (63 irreducible k-points) to 47 s (2,240 irreducible k-points) on 4 vCPUs (AMD EPYC), summing to 92 s.", "Together these used 47 vCPU-minutes."]}}